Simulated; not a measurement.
{"formula": "TaNb5Ru6", "space_group": "Cmmm", "property": "relaxed structure and formation energy", "method": {"name": "r²SCAN", "program": "dft", "known_error": "On alloys and other crystals with few anions or none in our tests, it missed measured formation enthalpies by 0.05 eV per atom and volumes by 1.5% on average. Its competing phases and elements may have used any of our builds. Put on one zero, their energies agreed within 0.13 meV per atom in nine of ten, but about one magnetic run in fifty ended in another state."}, "notes": ["DFT took every step of the relaxation. No distortion of lower symmetry was looked for, except any that an order of spins or orbitals brings, so the crystal may be unstable against one.", "The values with spin–orbit coupling rest on a further run, with no atom moved. All the others leave it out.", "The hull is built from a list of measured and predicted phases of these elements, in the same method. Most of those were relaxed by a learned potential and then loosely by DFT, which in a few left the potential's cell as it was.", "In our tests the cohesive energies of 22 transition metals missed by 0.4 eV per atom on average, and a compound carries its elements' errors in proportion.", "The states at the Fermi level are averaged over about 0.1 eV.", "A label such as Nb1 counts that element's sites, in the structure's order.", "The formation energy is relative to bcc Ta, bcc Nb and hcp Ru."], "values": {"formation_energy_eV_per_atom": -0.267, "energy_above_hull_meV_per_atom": 68, "cohesive_energy_eV_per_atom": 6.76, "band_gap_eV": 0.0, "states_at_fermi_level_per_eV_per_atom": 0.88, "unenhanced_sommerfeld_coefficient_mJ_per_K2_per_mol_of_atoms": 2.07, "density_g_per_cm3": 10.93, "volume_Å3_per_atom": 15.85, "magnetic_order": "none", "formation_energy_with_spin_orbit_eV_per_atom": -0.269, "band_gap_with_spin_orbit_eV": 0.0, "states_at_fermi_level_with_spin_orbit_per_eV_per_atom": 0.88, "dimensions_of_bonding": 3, "is_polar": false, "nearest_neighbours_Å": {"Nb–Ru": 2.67, "Ta–Ru": 2.67}, "neighbours": {"Ta": "8 Ru at 2.67 Å and 6 Nb (4 at 3.05 and 2 at 3.41 Å)", "Nb1": "8 Ru (4 at 2.82 and 4 at 2.83 Å), 4 Nb at 3.05 Å and 2 Ta at 3.41 Å", "Nb2": "8 Ru (6 at 2.67 and 2 at 2.68 Å), 4 Nb (2 at 3.05 and 2 at 3.41 Å) and 2 Ta at 3.05 Å", "Nb3": "8 Ru at 2.83 Å and 6 Nb (4 at 3.05 and 2 at 3.41 Å)", "Ru1": "2 Ta at 2.67 Å, 6 Nb (2 at 2.67 and 4 at 2.83 Å) and 5 Ru (4 at 3.05 and 1 at 3.14 Å)", "Ru2": "1 Ta at 2.67 Å, 7 Nb at 2.67 to 2.83 Å and 5 Ru (2 at 3.05, 2 at 3.06 and 1 at 3.16 Å)"}, "lowest_mixture_of_other_formulas": [{"formula": "NbRu", "space_group": "Immm", "share_of_atoms": 0.833, "formation_energy_eV_per_atom": -0.309, "structure_is_by_analogy": true}, {"formula": "TaRu", "space_group": "P2/m", "share_of_atoms": 0.167, "formation_energy_eV_per_atom": -0.429, "structure_is_from": "our own calculations"}], "energy_above_that_mixture_meV_per_atom": 62, "lower_form_from_a_second_start": {"space_group": "Cmmm", "cell": {"a": 4.44, "b": 13.953, "c": 6.133}, "sites": [["Ta", "2a", 0, 0, 0], ["Nb", "2d", 0, 0, 0.5], ["Nb", "4i", 0, 0.3254, 0], ["Nb", "4j", 0, 0.3259, 0.5], ["Ru", "4l", 0, 0.5, 0.2492], ["Ru", "8n", 0, 0.1514, 0.2497]]}}, "structure": {"cell": {"a": 4.313, "b": 12.941, "c": 6.816}, "sites": [["Ta", "2a", 0, 0, 0], ["Nb", "2d", 0, 0, 0.5], ["Nb", "4i", 0, 0.3332, 0], ["Nb", "4j", 0, 0.3335, 0.5], ["Ru", "4l", 0, 0.5, 0.2305], ["Ru", "8n", 0, 0.1663, 0.232]], "relaxed_in": "r²SCAN", "before_relaxation": {"source": "a calculated one from the Alexandria database", "space_group": "Cmmm", "cell": {"a": 4.335, "b": 13.008, "c": 6.881}, "sites": [["Ta", "2a", 0, 0, 0], ["Nb", "2d", 0, 0, 0.5], ["Nb", "4i", 0, 0.3329, 0], ["Nb", "4j", 0, 0.3341, 0.5], ["Ru", "4l", 0, 0.5, 0.2308], ["Ru", "8n", 0, 0.166, 0.2343]]}}, "notes_on_the_results": {"notes": ["Started from a learned potential's guess instead, DFT relaxes the crystal into another form, with space group Cmmm and 15.83 Å³ per atom, which is 4 meV per atom lower.", "Neighbours in that form: Ta has 8 Ru (4 at 2.61 and 4 at 2.70 Å) and 6 Nb (2 at 3.07 and 4 at 3.30 Å). Nb1 has 8 Ru (4 at 2.61 and 4 at 2.70 Å), 2 Ta at 3.07 Å and 4 Nb at 3.29 Å. Nb2 has 8 Ru (4 at 2.72, 2 at 2.87 and 2 at 2.88 Å), 4 Nb (2 at 3.06 and 2 at 3.07 Å) and 2 Ta at 3.30 Å. Nb3 has 8 Ru (4 at 2.72, 2 at 2.87 and 2 at 2.88 Å) and 6 Nb (4 at 3.07 and 2 at 3.29 Å). Ru1 has 2 Ta at 2.70 Å, 6 Nb (2 at 2.70, 2 at 2.87 and 2 at 2.88 Å) and 6 Ru (5 at 3.06 and 1 at 3.08 Å). Ru2 has 1 Ta at 2.61 Å, 7 Nb at 2.61 to 2.88 Å and 4 Ru (3 at 3.06 and 1 at 3.07 Å) [distorted anticuboctahedron].", "The other values and the later notes are of the crystal, and not of that form.", "The crystal lies 68 meV per atom above another structure of this formula, one built by analogy with a form of Nb₅Ru₆Ge, in space group Immm. That structure has a formation energy of −0.335 eV per atom and 15.8 Å³ per atom, and is listed with 12 atoms in its primitive cell. On its own mesh of k-points, that structure's gap is zero in r²SCAN.", "No lower state came from starting with parallel or opposed spins."]}, "run_times": {"relaxation_and_ground_state": ["The learned potential PET-MAD, first guess at the structure, which DFT may not use (12 atoms): 14 s on 4 vCPUs (AMD EPYC).", "r²SCAN single point, 35 runs (12 atoms): from 16 s (162 k-points, light settings) to 92 s (162 k-points, spin-polarised, light settings) on 4 vCPUs (Intel Xeon), summing to 29 min.", "r²SCAN single point, 8 runs: from 12 s (12 atoms, 480 k-points) to 35 s (24 atoms, 81 k-points, spin-polarised, light settings) on 16 vCPUs (Intel Xeon), summing to 3.4 min.", "r²SCAN relaxation, 3 runs (12 atoms): from 16 s (192 k-points, 7 steps) to 19 s (480 k-points, 5 steps) on 16 vCPUs (Intel Xeon), summing to 53 s.", "r²SCAN relaxation (12 atoms, 72 k-points, 7 steps): 28 s on 4 vCPUs (Intel Xeon).", "r²SCAN single point with band energies (12 atoms, 216 k-points, bands at 214 k-points): 18 s on 16 vCPUs (Intel Xeon).", "r²SCAN single point with density of states (12 atoms, 144 k-points, 1,152-point k-mesh for the density of states): 9 s on 16 vCPUs (Intel Xeon).", "r²SCAN+SOC single point with density of states (12 atoms, 144 k-points, 1,152-point k-mesh for the density of states): 59 s on 16 vCPUs (Intel Xeon).", "Together these used 3.5 vCPU-hours."]}}